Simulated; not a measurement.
{"formula": "CuMgGe2O6", "space_group": "C2/c", "property": "magnetic ground state among collinear orders", "method": {"name": "r²SCAN+U (U = 3 eV on Cu)", "program": "dft", "known_error": "It can choose the wrong order, or give one to a crystal that really has none, and on three antiferromagnets of divalent Cu in our tests, r²SCAN with a U made the strongest coupling 1.3 to 1.9 times the measured one. Its competing phases and elements may have used one too. Put on one zero, their energies agreed within 0.13 meV per atom in nine of ten, but about one magnetic run in fifty ended in another state."}, "notes": ["The moments are spins alone, and a site's is that within a sphere whose radius is about 0.4 of its atom's shortest bond.", "A label such as O1 counts that element's sites, in the structure's order.", "In our tests on ten oxides and oxychlorides of divalent Cu, the gap in r²SCAN with a U missed measured ones by 0.4 eV on average, and was from 1.0 too narrow to 0.4 too wide."], "caution": "Some of these results are doubtful; see the notes after them.", "structure": {"cell": {"a": 9.739, "b": 9.028, "c": 5.152, "beta": 103.59}, "sites": [["Cu", "4e", 0, 0.2331, 0.25], ["Mg", "4e", 0, 0.5921, 0.25], ["Ge", "8f", 0.1991, 0.0931, 0.7721], ["O", "8f", 0.1151, 0.2464, 0.6077], ["O", "8f", 0.1175, 0.4131, 0.1338], ["O", "8f", 0.1392, 0.0669, 0.0722]], "relaxed_in": "r²SCAN+U (U = 3 eV on Cu)", "starting_structure": "a calculated one from the Alexandria database"}, "values": {"magnetic_order": "antiferromagnetic", "kind_of_order_is_decided_in_this_method": true, "net_moment_μB_per_formula_unit": 0.0, "site_moments_μB": {"Cu": [0.74, -0.74], "O1": [0.05, -0.05]}, "list_of_orders": [{"order": "spins opposed in half of the Cu–Cu pairs at 4.93 Å and none at 4.95 Å", "energy_meV_per_magnetic_atom": -0.9}, {"order": "spins opposed in none of the Cu–Cu pairs at 4.93 Å and all at 4.95 Å", "energy_meV_per_magnetic_atom": -0.9}, {"order": "the ground state's order (spins opposed in all of the Cu–Cu pairs at 4.93 Å and all at 4.95 Å)", "energy_meV_per_magnetic_atom": -0.8}, {"order": "spins opposed in all of the Cu–Cu pairs at 4.93 Å and half at 4.95 Å", "energy_meV_per_magnetic_atom": -0.6}, {"order": "parallel spins", "energy_meV_per_magnetic_atom": 0}]}, "ground_state": {"method": "r²SCAN+U", "program": "dft", "energy_above_hull_meV_per_atom": 19}, "notes_on_the_results": {"notes": ["By their coarse meshes of k-points, the list's energies can be several meV off.", "The lowest orders that were compared lie within 1 meV per magnetic atom of each other, so in this method the crystal would order only below about 10 K, if at all, unless other pairs of spins couple more strongly.", "Spins are opposed in all of the Cu–Cu pairs at 4.93 Å and in all at 4.95 Å. The spins form alternating (110) layers, 3.0 to 3.5 Å apart.", "This is the lowest state found from 11 collinear starts. The list's distances and energies, per Cu, are from rougher runs with fewer k-points, on the structure relaxed from parallel spins. With the full k-points, and relaxed only where that promised a gain, this state lies 0.8 meV per Cu below parallel spins. Relaxing this order promised next to no gain, so its structure is the one to which the parallel start relaxed. The order that is lowest in the list has no final run to set against this one, so the pattern of the opposed spins is in doubt. The list leaves out further states, from −0.4 up.", "The electrons with a U may settle in several states, and this is the lowest that a search found in this cell."]}}